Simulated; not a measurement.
{"formula": "Sc4Rh2Pt3", "space_group": "C2/m", "property": "plasma frequency and Fermi velocity", "method": {"name": "r²SCAN", "program": "The DFT code and BoltzTraP2 26.3.1", "known_error": "In our tests on 28 metals, its plasma frequencies missed the measured ones by 13% in the median and were mostly too high, most of all in the magnets Fe and FeSn, at 1.7 and 2.6 times the measured."}, "notes": ["BoltzTraP2 interpolated the bands from 8141 irreducible k-points. The sums over the Fermi surface are at 300 K, without spin–orbit coupling. The plasma frequency is Drude's, unscreened. All electrons are taken to have one mean free path λ, which isn't calculated. Correlations that make electrons heavier are left out."], "values": {"plasma_frequency_eV": 3.67, "rms_fermi_velocity_1e5_m_per_s": 4.69, "resistivity_times_mean_free_path_1e-16_ohm_m2": 18.2, "lowest_plasma_frequency_eV": 3.48, "highest_plasma_frequency_eV": 4.01, "resistivity_times_mean_free_path_along_best_axis_1e-16_ohm_m2": 15.8, "resistivity_times_mean_free_path_along_worst_axis_1e-16_ohm_m2": 20.3}, "structure": {"cell": {"a": 8.558, "b": 4.161, "c": 8.609, "beta": 97.83}, "sites": [["Sc", "4i", 0.0337, 0, 0.337], ["Sc", "4i", 0.3387, 0, 0.1143], ["Rh", "4i", 0.3198, 0, 0.7851], ["Pt", "2a", 0, 0, 0], ["Pt", "4i", 0.343, 0, 0.4307]], "relaxed_in": "r²SCAN", "starting_structure": "a calculated one from the Alexandria database"}, "ground_state": {"method": "r²SCAN", "program": "dft", "energy_above_hull_meV_per_atom": 86, "magnetic_order": "none"}, "notes_on_the_results": {"notes": ["The plasma frequency is 4.01 eV at 20° from [10−1], 3.49 along b and 3.48 at 20° from [101], with a root mean square of 3.67. On their own k-mesh, these sums have 0.40 states per eV and atom at the Fermi level.", "The resistivity times λ is 15.8 × 10⁻¹⁶ Ω m² at 16° from c, 19.1 along b and 20.3 at 16° from the normal to the bc plane, with a harmonic mean of 18.2."]}, "run_times": {"this_property": ["r²SCAN single point with band energies, 17 runs (9 atoms, 300 k-points): from 8 s (bands at 148 k-points) to 32 s (bands at 1,163 k-points) on 16 vCPUs, summing to 5.9 min.", "BoltzTraP2, band interpolation and Boltzmann transport, 4 runs (9 atoms, 4 bands): from 3 s (390 irreducible k-points) to 33 s (2,783 irreducible k-points) on 4 vCPUs (AMD EPYC), summing to 46 s.", "BoltzTraP2, band interpolation and Boltzmann transport (9 atoms, 4 bands, 8,141 irreducible k-points): 2.9 min on 32 vCPUs (Intel Xeon).", "Together these used 3.2 vCPU-hours."]}}